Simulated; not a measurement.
{"formula": "Rb4NpF10", "space_group": "I4/m", "property": "relaxed structure and formation energy", "method": {"name": "r²SCAN", "program": "dft", "known_error": "On compounds of Pa to Cm in our tests, with or without rVV10, it missed over 50 measured formation enthalpies by 0.07 to 0.08 eV per atom and 147 volumes by 2.2% on average."}, "notes": ["A learned potential took the relaxation's first steps, and DFT finished it. No distortion of lower symmetry was looked for, except any that an order of spins or orbitals brings, so the crystal may be unstable against one.", "The values with spin–orbit coupling rest on a further run, with no atom moved and the spins started along c. All the others leave it out. With Pa to Cm we haven't tested the coupling's effect on the formation energy against measurement, and it can differ much between functionals and between programs.", "The hull is built from a list of measured and predicted phases of these elements, in the same method. Most of those were relaxed by a learned potential and then loosely by DFT, which in a few left the potential's cell as it was.", "In our tests the cohesive energies of Th to Cm missed by up to 1 eV per atom.", "A label such as F1 counts that element's sites, in the structure's order.", "The formation energy is relative to bcc Rb, α-Np and F₂ molecules.", "Our list of phases has no other structure of this formula, so none was compared.", "A partly filled 5f shell has several states in r²SCAN, and a calculation can end in one that is up to 0.1 eV per atom above the lowest, with another gap and another ranking of the magnetic orders.", "The moments on neptunium are the spins alone, without the orbital moment, which opposes the spin and is usually as large or larger. The real moments on neptunium, and their order, may be quite different, or they may vanish.", "Neptunium has no stable isotope, so this crystal is radioactive.", "Its gap is called direct or indirect in the zone of the magnetic cell, which is twice as large as the crystal's primitive cell and folds its bands. r²SCAN puts the filled 5f levels of neptunium too high and the empty ones too low, so the real gap may be much wider than r²SCAN's, as it was by 1.5 to 2 eV in our tests of three dioxides.", "r²SCAN can choose the wrong magnetic order, or give one to a crystal that really has none."], "caution": "Some of these results are doubtful; see the notes after them.", "values": {"formation_energy_eV_per_atom": -3.112, "energy_above_hull_meV_per_atom": 6, "cohesive_energy_eV_per_atom": 4.19, "band_gap_eV": 0.1, "gap_is_direct": true, "least_direct_gap_eV": 0.1, "density_g_per_cm3": 4.2, "volume_Å3_per_atom": 20.26, "magnetic_order": "antiferromagnetic", "kind_of_order_is_decided_in_this_method": false, "net_moment_μB_per_formula_unit": 0.0, "formation_energy_with_spin_orbit_eV_per_atom": -3.131, "band_gap_with_spin_orbit_eV": 0.08, "dimensions_of_bonding": 3, "is_polar": false, "nearest_neighbours_Å": {"Np–F": 2.12, "Rb–F": 2.63}, "neighbours": {"Rb": "8 F (2 at 2.63 and 6 at 2.95 to 3.02 Å, the nearest two 75° apart) [distorted RbF₈ cube]", "Np": "8 F at 2.12 Å [NpF₈ cube]", "F1": "4 Rb at 2.63 Å", "F2": "1 Np at 2.12 Å and 3 Rb (1 at 2.95, 1 at 2.97 and 1 at 3.02 Å)"}, "lowest_mixture_of_other_formulas": [{"formula": "Rb3NpF8", "space_group": "I4/mmm", "share_of_atoms": 0.8, "formation_energy_eV_per_atom": -3.388, "structure_is_from": "Alexandria"}, {"formula": "RbF2", "space_group": "I4/mmm", "share_of_atoms": 0.2, "formation_energy_eV_per_atom": -2.038, "structure_is_from": "Alexandria"}], "energy_above_that_mixture_meV_per_atom": 6}, "structure": {"cell": {"a": 9.738, "c": 6.409}, "sites": [["Rb", "8h", 0.1931, 0.4083, 0], ["Np", "2a", 0, 0, 0], ["F", "4d", 0, 0.5, 0.25], ["F", "16i", 0.0879, 0.1545, 0.1923]], "relaxed_in": "r²SCAN", "before_relaxation": {"source": "a calculated one from the Alexandria database", "space_group": "I4/m", "cell": {"a": 9.967, "c": 6.399}, "sites": [["Rb", "8h", 0.1925, 0.4062, 0], ["Np", "2a", 0, 0, 0], ["F", "4d", 0, 0.5, 0.25], ["F", "16i", 0.0878, 0.1524, 0.1943]]}}, "notes_on_the_results": {"notes": ["The relaxed crystal is itself among the listed phases, one from Alexandria.", "The magnetic order is undecided, since the lowest states are too close to rank with confidence.", "The starting structure's symmetry leaves electrons in a partly filled degenerate level, so strains that split it were tried too, and led to this state.", "Spin–orbit coupling, which the search of orders leaves out, splits an f shell's levels by itself, so the real crystal may gain nothing by distorting.", "Spin–orbit coupling changes the gap by at most a third, and on average narrows the direct gaps by under a third of the least one, so the bands are taken not to be inverted by it."]}, "run_times": {"relaxation_and_ground_state": ["The learned potential PET-OMat, first guess at the structure, which DFT may not use (15 atoms): 13 s on 4 vCPUs (Intel Xeon).", "r²SCAN single point, 8 runs (15 atoms): from 18 s (81 k-points, light settings) to 64 s (45 k-points, spin-polarised, light settings) on 4 vCPUs (AMD EPYC), summing to 5.5 min.", "r²SCAN single point, 22 runs: from 24 s (15 atoms, 81 k-points, light settings) to 8.0 min (30 atoms, 36 k-points, spin-polarised, light settings) on 16 vCPUs, summing to 55 min.", "r²SCAN single point, 5 runs (30 atoms, spin-polarised): from 7.8 min (180 k-points) to 11 min (96 k-points, light settings) on 32 vCPUs, summing to 48 min.", "r²SCAN relaxation, 10 runs (spin-polarised): from 82 s (15 atoms, 81 k-points, 7 steps) to 25 min (30 atoms, 180 k-points, 7 steps) on 16 vCPUs (AMD EPYC), summing to 74 min.", "r²SCAN relaxation, 2 runs (30 atoms, 72 k-points, spin-polarised): 25 min (10 steps) and 56 min (14 steps) on 32 vCPUs.", "r²SCAN relaxation, with its SCF unconverged (30 atoms, 72 k-points, spin-polarised): 2.9 min on 16 vCPUs (AMD EPYC).", "r²SCAN single point with band energies, 2 runs (30 atoms, 180 k-points, spin-polarised): 8.1 min (bands at 82 k-points) and 12 min (bands at 234 k-points) on 32 vCPUs.", "r²SCAN single point with band energies (30 atoms, 60 k-points, bands at 13 k-points, spin-polarised): 6.3 min on 16 vCPUs (AMD EPYC).", "r²SCAN+SOC single point with band energies, 2 runs (30 atoms, 60 k-points): 16 min (bands at 13 k-points) and 78 min (with a search for the band edges over many further k-points) on 16 vCPUs (AMD EPYC).", "Together these used 142 vCPU-hours."]}}